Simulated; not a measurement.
{"formula": "Mg4Pd3Au", "space_group": "R-3m", "property": "surface energy and work function", "of": {"face": "(0 1 -1 8)", "termination": "Mg4Pd3Au, with Mg4Pd3Au at 2.25 Å beneath it as cut"}, "method": {"name": "r²SCAN on a slab", "program": "dft", "known_error": "In our r²SCAN tests, work functions were 0.2 eV too low on average and up to 0.7 (37 faces of 16 crystals), and five elements' mean surface energies within 21% of measurement; compounds' are untested."}, "notes": ["The surface stress is rough: in our test on one face of a metal, it went from 0.8 to 1.9 N/m with the mesh and the thickness.", "The cut breaks 20.9 Mg–Pd (2.72 to 2.81 Å), 14.0 Mg–Mg (3.14 to 3.23 Å), 7.0 Mg–Au (2.77 to 2.79 Å), 7.0 Pd–Au (3.19 Å) and 7.0 Pd–Pd (3.18 Å) bonds per nm², for the two new faces together.", "The slab is bare and stoichiometric. A learned potential (PET-OMat) chose its cut and starting positions, from which r²SCAN relaxed it. A reconstruction may have been missed, and no other thickness was tried.", "The values leave out spin–orbit coupling."], "structure": {"cell": {"a": 4.502, "c": 22.066}, "sites": [["Mg", "6c", 0, 0, 0.1232], ["Mg", "6c", 0, 0, 0.3734], ["Pd", "3a", 0, 0, 0], ["Pd", "6c", 0, 0, 0.2503], ["Au", "3b", 0, 0, 0.5]], "relaxed_in": "r²SCAN", "starting_structure": "a calculated one from the Alexandria database", "slab": {"atoms": 40, "thickness_A": 11.3, "surface_cell": {"a": 4.5, "b": 12.74, "gamma": 90.0}}}, "values": {"surface_energy_J_per_m2": 1.11, "work_function_eV": 4.12, "tensile_surface_stress_averaged_over_directions_N_per_m": 1.4, "outer_atoms_move_out_from_slab_middle_A": {"Mg": 0.07, "Pd": -0.18, "Au": -0.1}}, "ground_state": {"method": "r²SCAN", "program": "dft", "energy_above_hull_meV_per_atom": 4, "magnetic_order": "none"}, "run_times": {"this_property": ["The learned potential PET-OMat, first guess at the structure, which DFT may not use (8 atoms): 9 s on 4 vCPUs (AMD EPYC).", "The learned potential PET-OMat, screening and relaxations of candidate slabs, 3 runs (at most 112 atoms): from 23 s (1 face) to 2.0 min (15 faces) on 16 vCPUs, summing to 3.3 min.", "r²SCAN relaxation in a fixed cell, 5 runs (cell with vacuum): from 11 s (16 atoms, 64 k-points, 4 steps) to 43 s (48 atoms, 20 k-points, 4 steps) on 16 vCPUs, summing to 2.3 min.", "r²SCAN single point, 7 runs: from 26 s (32 atoms, 84 k-points, cell with vacuum) to 3.5 min (48 atoms, 42 k-points, cell with vacuum) on 16 vCPUs, summing to 11 min.", "r²SCAN single point, 3 runs: from 27 s (16 atoms, 144 k-points, cell with vacuum) to 58 s (8 atoms, 1,428 k-points) on 4 vCPUs (AMD EPYC), summing to 2.0 min.", "Together these used 4.6 vCPU-hours.", "These runs were for 5 cuts of its faces together."]}}